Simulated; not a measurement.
{"formula": "Hf2Pd2InSb", "space_group": "I-42d", "property": "Mössbauer parameters", "of": {"nucleus": "121Sb"}, "method": {"name": "r²SCAN", "program": "dft", "known_error": "In our tests its isomer shifts missed 16 measured ones by 0.5 mm/s on average, and its quadrupole couplings missed 83 measured ones of various elements, three of them Sb's, by 10% in the median."}, "notes": ["The parameters are for atoms at rest. Velocities are for the γ ray of 37.13 keV. The coupling is eQVzz, for the ground level's tabulated quadrupole moment Q of −543 mb (Stone, IAEA, INDC(NDS)-0833, 2021).", "The isomer shift is against InSb, from the density at the nucleus by a straight line that is fitted to the measured shifts of 16 sites. In our tests that line put InSb itself at +0.47 mm/s, and not at zero. How well it ranks similar crystals hasn't been tested.", "Spin–orbit coupling is left out, which can move the gradients at and beside Hf, In and Sb. In our tests it moved some heavy elements' by next to nothing, and Bi's in Bi₂Se₃ by over half.", "The remaining notes are on the crystal's structure and ground state.", "In an intermetallic compound, boride, carbide or silicide of a transition metal, the gap in r²SCAN can be too wide as well as too narrow."], "structure": {"cell": {"a": 6.318, "c": 12.691}, "sites": [["Hf", "8c", 0, 0, 0.2449], ["Pd", "8d", 0.2566, 0.25, 0.125], ["In", "4a", 0, 0, 0], ["Sb", "4b", 0, 0, 0.5]], "relaxed_in": "r²SCAN", "starting_structure": "a calculated one from the Open Quantum Materials Database"}, "values": {"sites": {"Sb": {"isomer_shift_mm_per_s": 2.3, "quadrupole_coupling_mm_per_s": -1.09, "Vzz_1e21_V_per_m2": 2.48, "asymmetry": 0, "Vzz_axis": "along c"}}}, "ground_state": {"method": "r²SCAN", "program": "dft", "energy_above_hull_meV_per_atom": 0, "magnetic_order": "none"}, "notes_on_the_results": {"notes": ["By Löwdin's projections, Sb's valence shell holds 1.50 s and 3.71 p electrons, of which the p orbital along the axis of Vzz holds 1.23 electrons, and the two across it 1.24 each on average. These counts move charge from anions to cations, so they compare only between sites with like neighbours, and to about 0.03 electron. In our tests an imbalance of under 0.2 electron followed the gradient poorly. In a few test crystals an s electron was worth about −19 mm/s of shift, and a p electron +1."]}, "run_times": {"this_property": ["r²SCAN single point with electric field gradients (12 atoms, 147 k-points): 48 s on 4 vCPUs (AMD EPYC).", "r²SCAN single point (12 atoms, 147 k-points): 33 s on 4 vCPUs (AMD EPYC).", "Together these used 5.4 vCPU-minutes."]}}